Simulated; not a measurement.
{"formula": "Ni7SnSb2", "space_group": "I4/mmm", "property": "Mössbauer parameters", "of": {"nucleus": "121Sb"}, "method": {"name": "r²SCAN", "program": "dft", "known_error": "In our tests its isomer shifts missed 16 measured ones by 0.5 mm/s on average, and its quadrupole couplings missed 83 measured ones of various elements, three of them Sb's, by 10% in the median."}, "notes": ["The parameters are for atoms at rest. Velocities are for the γ ray of 37.13 keV. The coupling is eQVzz, for the ground level's tabulated quadrupole moment Q of −543 mb (Stone, IAEA, INDC(NDS)-0833, 2021).", "The isomer shift is against InSb, from the density at the nucleus by a straight line that is fitted to the measured shifts of 16 sites. In our tests that line put InSb itself at +0.47 mm/s, and not at zero. How well it ranks similar crystals hasn't been tested.", "Spin–orbit coupling is left out, which can move the gradients at and beside Sn and Sb. In our tests it moved some heavy elements' by next to nothing, and Bi's in Bi₂Se₃ by over half."], "structure": {"cell": {"a": 3.685, "c": 21.209}, "sites": [["Ni", "2a", 0, 0, 0], ["Ni", "4d", 0, 0.5, 0.25], ["Ni", "8g", 0, 0.5, 0.086], ["Sn", "2b", 0, 0, 0.5], ["Sb", "4e", 0, 0, 0.1677]], "relaxed_in": "r²SCAN", "starting_structure": "a calculated one from the Alexandria database"}, "values": {"sites": {"Sb": {"isomer_shift_mm_per_s": 2.24, "quadrupole_coupling_mm_per_s": 3.63, "Vzz_1e21_V_per_m2": -8.29, "asymmetry": 0, "Vzz_axis": "along c"}}}, "ground_state": {"method": "r²SCAN", "program": "dft", "energy_above_hull_meV_per_atom": 82, "magnetic_order": "none"}, "notes_on_the_results": {"notes": ["By Löwdin's projections, Sb's valence shell holds 1.62 s and 3.71 p electrons, of which the p orbital along the axis of Vzz holds 1.29 electrons, and the two across it 1.21 each on average. These counts move charge from anions to cations, so they compare only between sites with like neighbours, and to about 0.03 electron. In our tests an imbalance of under 0.2 electron followed the gradient poorly. In a few test crystals an s electron was worth about −19 mm/s of shift, and a p electron +1."]}, "run_times": {"this_property": ["r²SCAN single point with electric field gradients (10 atoms, 3,125 k-points): 21 s on 16 vCPUs (AMD EPYC).", "r²SCAN single point with electric field gradients (10 atoms, 1,323 k-points): 50 s on 4 vCPUs (Intel Xeon).", "r²SCAN single point (10 atoms, 675 k-points): 48 s on 4 vCPUs (Intel Xeon).", "Together these used 12 vCPU-minutes."]}}